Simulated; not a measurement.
{"material": "Re₂P on SiGe(110)", "family": "metallic compounds on silicon and germanium", "design": {"semiconductor": "SiGe", "face": "(110)", "contact": "Re2P"}, "name": "Re₂P on SiGe(110)", "semiconductor": "SiGe", "semiconductor_face": "(110)", "contact": "Re2P", "contact_structure": "relaxed from COD 9009204", "contact_space_group": "Pnma", "spin": "none, so any magnetic order is left out", "terminating_element": null, "segregated_element": null, "method": "Periodic cells of alternating semiconductor and contact, each with two interfaces and its own orientation of the contact, which takes the strain. The learned potential PET-MAD chose each cell's endings and arrangement. Our DFT code then relaxed all but the semiconductor's middle in r²SCAN (PAW, 480 eV). A barrier joins r²SCAN's Fermi level to the bulk's HSE06 band edges through the electrostatic potential in that middle, with spin–orbit coupling in the valence edge. It and the interface energy are means of the cell's two interfaces. The interface energy is against the bulk semiconductor and the strained contact, whose strain energy is the learned potential's, at the chemical potentials given, and against the pure element for any added atoms. A relaxation has settled once its forces are under 0.12 eV/Å and the next step promises under 0.03 eV, or once they are under 0.35 eV/Å and two steps have gained under 0.03 eV.", "check_against_measurements": {"summary": "This method failed its comparison with measurements on such contacts. Against published barriers of 12 compound contacts on Si and Ge, half of them sputtered nitrides and most with one reading, it was 0.30 eV off (root mean square). The difference between two contacts was 0.36 eV off, which is worse than the 0.26 eV of predicting none, and had the right sign in only 7 of 18 pairs that differ by 0.2 eV or more. Three of the nitrides, including the worst miss, had an amorphous layer at the interface, which the calculation lacks, but it fails without them too. SiGe and interface energies are unchecked. So these values are this method's, and aren't known to be a real contact's.", "properties": {}}, "notes": ["with one cell, the barrier is that of the arrangement found, and another search could give a different one", "every interface is clean and at 0 K; the search lets the outer 3 to 4 Å of each crystal mix, which for a reactive metal can take up most or all of the contact, as that may be only 11 Å thick", "the search is short and can miss the lowest arrangement, and the barriers have no image lowering or band bending", "the k-mesh is shifted to leave out the zone's centre, so states at a band's very edge aren't sampled; a negative barrier means that the Fermi level lies in the band, and its size is rough", "VASP supplied the band edges' small steps from the k-mesh to the true extrema, and the spin–orbit shift", "SiGe is an ordered crystal, which stands for the alloy with equal parts"], "caution": "Some of these results are doubtful; see the notes after them.", "electron_barrier_eV": 0.55, "hole_barrier_eV": 0.48, "hse06_band_gap_eV": 1.03, "interface_energy_J_per_m2": 1.23, "values_are": "means over the cells", "cells_without_a_result": 0, "barrier_standard_error_eV": 0.36, "barrier_standard_error_is": "from the difference between a cell's two interfaces", "chemical_potentials_against_the_elements_eV": {"Si": 0.01, "Ge": 0.01, "Re": -0.23, "P": -0.47}, "cells": [{"contact_face": "(001)", "contact_strains_percent": [0.3, -0.2], "area_angstrom2": 65.2, "formula": "Ge36P37Re68Si39", "electron_barrier_eV": 0.55, "hole_barrier_eV": 0.48, "interface_energy_J_per_m2": 1.23, "rough_electron_barriers_at_the_semiconductors_upper_and_lower_faces_from_the_field_in_its_middle_eV": [0.91, 0.2], "k_mesh": [6, 2, 1], "largest_force_eV_per_angstrom": 0.108, "relaxation_settled": true, "thickest_mixed_layer_angstrom": 0.5, "contact_atoms": 105, "contact_atoms_over_3.6_angstrom_from_the_semiconductors": 83, "structure_from_the_learned_potential": {"lattice_angstrom": [[0.0, 5.545, 0.0], [-11.762, 0.0, 0.0], [-1.981, -1.918, 46.266]], "species": ["Re", "Re", "Re", "Re", "P", "Re", "P", "P", "Re", "Re", "P", "Re", "Re", "Re", "Re", "Re", "P", "P", "P", "P", "Si", "P", "Si", "Si", "Ge", "Ge", "Ge", "Si", "Si", "Ge", "Ge", "Si", "Si", "Ge", "Ge", "Si", "Si", "Ge", "Si", "Si", "Si", "Ge", "Ge", "Ge", "Si", "Si", "Si", "Ge", "Ge", "Ge", "Si", "Si", "Si", "Ge", "Ge", "Ge", "Si", "Si", "Si", "Ge", "Ge", "Ge", "Si", "Si", "Si", "Ge", "Ge", "Ge", "Si", "Si", "Si", "Ge", "Ge", "Ge", "Si", "Si", "Si", "Ge", "Ge", "Ge", "Ge", "Ge", "Ge", "Si", "Si", "Si", "Si", "Si", "Si", "Ge", "Ge", "Ge", "Ge", "Si", "Si", "Si", "Re", "Re", "Re", "Re", "P", "P", "P", "P", "Re", "Re", "Re", "Re", "Re", "Re", "Re", "Re", "P", "P", "P", "P", "Re", "Re", "Re", "Re", "Re", "Re", "Re", "Re", "P", "P", "P", "P", "Re", "Re", "Re", "Re", "Re", "Re", "Re", "Re", "P", "P", "P", "P", "Re", "Re", "Re", "Re", "Re", "Re", "Re", "Re", "P", "P", "P", "P", "Re", "Re", "Re", "Re", "Re", "Re", "Re", "Re", "P", "P", "P", "P", "Re", "Re", "Re", "Re", "Re", "Re", "Re", "Re", "P", "P", "P", "P", "Re", "Re", "Re", "Re"], "cartesian_positions_angstrom": [[-8.269, 4.316, -16.637], [-11.292, 4.314, -16.62], [-5.35, 4.331, -16.495], [-2.445, 4.335, -16.477], [-9.778, 2.932, -15.498], [-9.789, 0.59, -15.289], [-6.845, 3.004, -15.236], [-0.949, 3.012, -15.228], [-6.866, 0.657, -15.135], [-0.924, 0.665, -15.13], [-3.895, 3.055, -15.093], [-3.899, 0.689, -15.038], [-8.445, 4.244, -13.888], [-11.114, 4.214, -13.818], [-5.463, 4.274, -13.63], [-2.327, 4.314, -13.595], [-8.429, 0.95, -13.37], [-11.127, 0.956, -13.36], [-2.345, 1.015, -13.312], [-5.46, 0.962, -13.298], [-9.674, 2.635, -12.288], [-0.539, 4.152, -11.811], [-5.646, 2.508, -11.704], [-2.13, 2.559, -11.702], [-7.383, 4.122, -11.684], [-3.916, 4.194, -11.601], [-9.796, 1.44, -10.074], [-0.048, 5.535, -9.987], [-7.803, 5.584, -9.84], [-1.988, 1.334, -9.672], [-5.822, 1.35, -9.637], [-3.912, 5.498, -9.638], [-9.806, 2.731, -7.984], [-11.725, 4.18, -7.95], [-7.877, 4.179, -7.88], [-1.917, 2.787, -7.793], [-5.901, 2.811, -7.771], [-3.901, 4.115, -7.726], [0.031, -0.024, -5.924], [-7.875, -0.007, -5.891], [-3.913, 0.029, -5.843], [-1.92, 1.372, -5.862], [-9.808, 1.412, -5.933], [-5.905, 1.372, -5.86], [-9.802, 2.772, -3.921], [-5.881, 2.772, -3.921], [-1.96, 2.772, -3.921], [0.0, 4.158, -3.921], [-7.841, 4.158, -3.921], [-3.921, 4.158, -3.921], [-7.841, 0.0, -1.96], [-3.921, 0.0, -1.96], [0.0, 0.0, -1.96], [-9.802, 1.386, -1.96], [-5.881, 1.386, -1.96], [-1.96, 1.386, -1.96], [-5.881, 2.772, 0.0], [-1.96, 2.772, 0.0], [-9.802, 2.772, 0.0], [-7.841, 4.158, 0.0], [-3.921, 4.158, 0.0], [0.0, 4.158, 0.0], [-3.921, 0.0, 1.96], [0.0, 0.0, 1.96], [-7.841, 0.0, 1.96], [-5.881, 1.386, 1.96], [-1.96, 1.386, 1.96], [-9.802, 1.386, 1.96], [-1.96, 2.772, 3.921], [-9.802, 2.772, 3.921], [-5.881, 2.772, 3.921], [-3.921, 4.158, 3.921], [0.0, 4.158, 3.921], [-7.841, 4.158, 3.921], [-0.005, 0.03, 5.825], [-7.821, -0.001, 5.886], [-3.948, -0.002, 5.887], [-1.988, 1.384, 5.892], [-9.78, 1.383, 5.89], [-5.883, 1.424, 5.952], [-11.766, 4.107, 7.683], [-7.84, 4.169, 7.852], [-3.929, 4.172, 7.857], [-1.978, 2.768, 7.864], [-9.794, 2.766, 7.862], [-5.885, 2.781, 8.001], [-11.767, 5.558, 9.527], [-7.917, 5.543, 9.824], [-3.859, 5.546, 9.833], [-9.861, 1.424, 9.875], [-1.909, 1.427, 9.878], [-5.892, 1.449, 10.113], [-11.761, 3.9, 11.174], [-8.644, 3.91, 11.329], [-3.109, 3.916, 11.333], [-5.873, 3.996, 11.352], [-10.217, 2.291, 12.276], [-1.54, 2.29, 12.277], [-4.486, 2.247, 12.4], [-7.264, 2.248, 12.398], [-10.274, 0.137, 12.972], [-1.483, 0.136, 12.974], [-7.335, 5.633, 13.041], [-4.421, 5.633, 13.046], [-11.759, 4.108, 13.775], [-8.822, 4.08, 13.82], [-2.935, 4.079, 13.824], [-5.878, 4.054, 13.879], [-11.761, 1.323, 14.593], [-8.814, 1.314, 14.628], [-2.946, 1.313, 14.63], [-5.88, 1.295, 14.677], [-10.295, 2.748, 15.733], [-1.466, 2.748, 15.734], [-4.406, 2.737, 15.786], [-7.355, 2.737, 15.785], [-10.297, 5.076, 16.115], [-1.462, 5.075, 16.116], [-4.404, 5.072, 16.15], [-7.355, 5.072, 16.149], [-8.831, 1.446, 17.407], [-11.762, 1.448, 17.39], [-2.93, 1.446, 17.408], [-5.881, 1.444, 17.431], [-8.831, 3.796, 17.806], [-11.763, 3.797, 17.795], [-2.932, 3.796, 17.807], [-5.882, 3.796, 17.817], [-10.299, 5.208, 18.906], [-1.463, 5.208, 18.906], [-4.404, 5.205, 18.917], [-7.359, 5.205, 18.917], [-10.292, 2.435, 19.644], [-1.467, 2.435, 19.644], [-4.408, 2.435, 19.652], [-7.351, 2.435, 19.651], [-8.822, 1.03, 20.768], [-11.761, 1.029, 20.766], [-2.937, 1.029, 20.768], [-5.88, 1.03, 20.77], [-8.821, 4.221, 21.151], [-11.761, 4.221, 21.148], [-2.939, 4.221, 21.152], [-5.88, 4.222, 21.154], [-10.288, 2.3, 22.431], [-1.47, 2.3, 22.431], [-4.411, 2.3, 22.437], [-7.347, 2.3, 22.437], [-10.289, 5.498, 22.822], [-1.473, 5.498, 22.822], [-4.413, 5.5, 22.825], [-7.348, 5.499, 22.825], [-8.816, 4.087, 23.934], [-11.762, 4.086, 23.928], [-2.945, 4.087, 23.935], [-5.88, 4.088, 23.94], [-8.806, 1.31, 24.671], [-11.762, 1.312, 24.661], [-2.957, 1.31, 24.673], [-5.88, 1.308, 24.683], [-10.284, 2.726, 25.768], [-1.48, 2.728, 25.767], [-4.421, 2.724, 25.795], [-7.342, 2.724, 25.793], [-10.28, 5.07, 26.146], [-1.483, 5.071, 26.148], [-4.423, 5.066, 26.188], [-7.335, 5.065, 26.187], [-8.799, 1.452, 27.459], [-11.764, 1.46, 27.429], [-2.963, 1.455, 27.465], [-5.88, 1.453, 27.506], [-8.796, 3.793, 27.861], [-11.766, 3.802, 27.81], [-2.969, 3.796, 27.862], [-5.881, 3.788, 27.934], [-10.286, 5.214, 28.894], [-1.481, 5.215, 28.897], [-4.408, 5.22, 28.985], [-7.355, 5.218, 28.981]]}, "structure_relaxed_in_r2scan": {"lattice_angstrom": [[0.0, 5.545, 0.0], [-11.762, 0.0, 0.0], [-1.979, -1.908, 46.265]], "species": ["Re", "Re", "Re", "Re", "P", "Re", "P", "P", "Re", "Re", "P", "Re", "Re", "Re", "Re", "Re", "P", "P", "P", "P", "Si", "P", "Si", "Si", "Ge", "Ge", "Ge", "Si", "Si", "Ge", "Ge", "Si", "Si", "Ge", "Ge", "Si", "Si", "Ge", "Si", "Si", "Si", "Ge", "Ge", "Ge", "Si", "Si", "Si", "Ge", "Ge", "Ge", "Si", "Si", "Si", "Ge", "Ge", "Ge", "Si", "Si", "Si", "Ge", "Ge", "Ge", "Si", "Si", "Si", "Ge", "Ge", "Ge", "Si", "Si", "Si", "Ge", "Ge", "Ge", "Si", "Si", "Si", "Ge", "Ge", "Ge", "Ge", "Ge", "Ge", "Si", "Si", "Si", "Si", "Si", "Si", "Ge", "Ge", "Ge", "Ge", "Si", "Si", "Si", "Re", "Re", "Re", "Re", "P", "P", "P", "P", "Re", "Re", "Re", "Re", "Re", "Re", "Re", "Re", "P", "P", "P", "P", "Re", "Re", "Re", "Re", "Re", "Re", "Re", "Re", "P", "P", "P", "P", "Re", "Re", "Re", "Re", "Re", "Re", "Re", "Re", "P", "P", "P", "P", "Re", "Re", "Re", "Re", "Re", "Re", "Re", "Re", "P", "P", "P", "P", "Re", "Re", "Re", "Re", "Re", "Re", "Re", "Re", "P", "P", "P", "P", "Re", "Re", "Re", "Re", "Re", "Re", "Re", "Re", "P", "P", "P", "P", "Re", "Re", "Re", "Re"], "cartesian_positions_angstrom": [[-8.261, 4.293, -16.622], [-11.295, 4.293, -16.606], [-5.354, 4.293, -16.484], [-2.44, 4.297, -16.466], [-9.775, 2.912, -15.512], [-9.789, 0.587, -15.233], [-6.85, 2.956, -15.266], [-0.934, 2.952, -15.274], [-6.856, 0.617, -15.121], [-0.933, 0.615, -15.124], [-3.896, 2.992, -15.131], [-3.898, 0.62, -15.037], [-8.439, 4.241, -13.88], [-11.118, 4.214, -13.821], [-5.465, 4.236, -13.632], [-2.3, 4.248, -13.597], [-8.408, 0.959, -13.326], [-11.159, 0.962, -13.308], [-2.356, 0.956, -13.274], [-5.438, 0.928, -13.264], [-9.694, 2.68, -12.305], [-0.491, 4.139, -11.788], [-5.641, 2.5, -11.7], [-2.092, 2.55, -11.704], [-7.385, 4.146, -11.702], [-3.908, 4.192, -11.627], [-9.793, 1.476, -10.081], [-0.049, 5.559, -9.973], [-7.8, 5.59, -9.835], [-1.998, 1.356, -9.659], [-5.828, 1.36, -9.622], [-3.912, 5.5, -9.644], [-9.81, 2.738, -7.966], [-11.728, 4.192, -7.941], [-7.879, 4.183, -7.874], [-1.923, 2.796, -7.777], [-5.896, 2.818, -7.76], [-3.904, 4.123, -7.725], [0.028, -0.018, -5.916], [-7.872, -0.006, -5.888], [-3.913, 0.032, -5.844], [-1.923, 1.376, -5.857], [-9.808, 1.411, -5.927], [-5.906, 1.373, -5.857], [-9.802, 2.772, -3.921], [-5.881, 2.772, -3.921], [-1.96, 2.772, -3.921], [0.0, 4.158, -3.921], [-7.841, 4.158, -3.921], [-3.921, 4.158, -3.921], [-7.841, 0.0, -1.96], [-3.921, 0.0, -1.96], [0.0, 0.0, -1.96], [-9.802, 1.386, -1.96], [-5.881, 1.386, -1.96], [-1.96, 1.386, -1.96], [-5.881, 2.772, 0.0], [-1.96, 2.772, 0.0], [-9.802, 2.772, 0.0], [-7.841, 4.158, 0.0], [-3.921, 4.158, 0.0], [0.0, 4.158, 0.0], [-3.921, 0.0, 1.96], [0.0, 0.0, 1.96], [-7.841, 0.0, 1.96], [-5.881, 1.386, 1.96], [-1.96, 1.386, 1.96], [-9.802, 1.386, 1.96], [-1.96, 2.772, 3.921], [-9.802, 2.772, 3.921], [-5.881, 2.772, 3.921], [-3.921, 4.158, 3.921], [0.0, 4.158, 3.921], [-7.841, 4.158, 3.921], [-0.003, 0.036, 5.819], [-7.821, 0.01, 5.87], [-3.944, 0.009, 5.873], [-1.987, 1.389, 5.889], [-9.78, 1.386, 5.886], [-5.882, 1.427, 5.947], [-11.764, 4.106, 7.664], [-7.839, 4.189, 7.83], [-3.932, 4.194, 7.839], [-1.977, 2.779, 7.855], [-9.792, 2.776, 7.85], [-5.884, 2.806, 7.976], [-11.764, 5.558, 9.502], [-7.939, 5.547, 9.815], [-3.836, 5.553, 9.83], [-9.874, 1.432, 9.851], [-1.893, 1.431, 9.854], [-5.896, 1.473, 10.075], [-11.759, 3.9, 11.176], [-8.642, 3.892, 11.341], [-3.11, 3.896, 11.345], [-5.874, 3.971, 11.318], [-10.228, 2.288, 12.282], [-1.526, 2.288, 12.283], [-4.482, 2.232, 12.413], [-7.268, 2.233, 12.41], [-10.277, 0.105, 12.973], [-1.476, 0.104, 12.974], [-7.326, 5.591, 13.046], [-4.426, 5.591, 13.05], [-11.757, 4.083, 13.804], [-8.818, 4.054, 13.838], [-2.935, 4.053, 13.841], [-5.876, 4.018, 13.91], [-11.758, 1.32, 14.57], [-8.804, 1.3, 14.6], [-2.949, 1.3, 14.601], [-5.877, 1.279, 14.656], [-10.285, 2.727, 15.756], [-1.468, 2.727, 15.757], [-4.404, 2.716, 15.806], [-7.35, 2.717, 15.804], [-10.295, 5.071, 16.127], [-1.458, 5.07, 16.127], [-4.399, 5.063, 16.169], [-7.356, 5.063, 16.168], [-8.827, 1.463, 17.391], [-11.758, 1.462, 17.374], [-2.927, 1.463, 17.392], [-5.877, 1.458, 17.41], [-8.825, 3.809, 17.795], [-11.758, 3.809, 17.78], [-2.929, 3.809, 17.795], [-5.877, 3.809, 17.802], [-10.294, 5.215, 18.922], [-1.46, 5.215, 18.922], [-4.401, 5.211, 18.937], [-7.354, 5.212, 18.937], [-10.288, 2.446, 19.645], [-1.465, 2.446, 19.644], [-4.402, 2.441, 19.648], [-7.352, 2.441, 19.648], [-8.822, 1.033, 20.766], [-11.757, 1.03, 20.757], [-2.932, 1.033, 20.766], [-5.877, 1.035, 20.763], [-8.818, 4.236, 21.148], [-11.759, 4.236, 21.144], [-2.936, 4.235, 21.148], [-5.877, 4.237, 21.15], [-10.284, 2.291, 22.425], [-1.471, 2.292, 22.425], [-4.41, 2.297, 22.427], [-7.344, 2.297, 22.427], [-10.283, 5.488, 22.831], [-1.471, 5.488, 22.829], [-4.41, 5.491, 22.828], [-7.345, 5.491, 22.829], [-8.812, 4.062, 23.941], [-11.758, 4.065, 23.936], [-2.942, 4.063, 23.94], [-5.877, 4.065, 23.943], [-8.808, 1.287, 24.664], [-11.759, 1.287, 24.653], [-2.946, 1.288, 24.665], [-5.877, 1.287, 24.678], [-10.284, 2.714, 25.763], [-1.47, 2.714, 25.766], [-4.412, 2.708, 25.788], [-7.343, 2.708, 25.787], [-10.28, 5.066, 26.166], [-1.477, 5.067, 26.166], [-4.417, 5.056, 26.197], [-7.336, 5.056, 26.196], [-8.796, 1.45, 27.456], [-11.76, 1.469, 27.431], [-2.956, 1.448, 27.457], [-5.875, 1.44, 27.487], [-8.798, 3.788, 27.848], [-11.76, 3.805, 27.814], [-2.958, 3.788, 27.846], [-5.874, 3.776, 27.903], [-10.278, 5.213, 28.914], [-1.481, 5.215, 28.915], [-4.405, 5.211, 28.982], [-7.347, 5.206, 28.981]]}}], "notes_on_the_results": {"notes": ["the chemical potentials given are in the middle of the range that the two crystals allow; the search could add or remove atoms at those, as if from a reservoir, and the interface energy includes what that gained; had the two crystals been their only source, with pure elements left over, the same cells would give about 1.4 J/m², or less if those elements reacted in turn", "at hole barriers under 0.13 eV the Fermi level is inside r²SCAN's own valence band, whose holes may hold the barrier up"]}, "run_times": ["structure search with the learned potential PET-MAD, 2 runs (145 to 180 atoms): 593 to 621 s each on 16 vCPUs (Intel Xeon).", "r²SCAN relaxation in our DFT code (180 atoms): 240 s on 16 vCPUs (AMD EPYC).", "r²SCAN single point in our DFT code (180 atoms): 1,115 s on 16 vCPUs (AMD EPYC)."]}